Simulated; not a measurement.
{"formula": "CsAg3ZrTe4", "space_group": "P2_1/m", "property": "electric field gradients and quadrupole couplings", "method": {"name": "r²SCAN+rVV10", "program": "dft", "known_error": "In our tests on 74 crystals, 83 quadrupole couplings of various elements lay typically 10% from the measured ones, and within 25% four times in five, though small ones can be far off."}, "notes": ["The gradients are for atoms at rest. Vzz is the tensor's principal value of largest size. A coupling is the size of eQVzz/h, for the isotope's tabulated quadrupole moment Q (Stone, IAEA, INDC(NDS)-0833, 2021). A site's number counts its element's sites in the structure's order.", "Spin–orbit coupling is left out, which can move the gradients at and beside Te. In our tests it moved some heavy elements' by next to nothing, and Bi's in Bi₂Se₃ by over half.", "The remaining notes are on the crystal's structure and ground state.", "r²SCAN+rVV10 puts Cu's and Ag's filled d levels too high, so such a compound's gap is typically 0.6 to 1.1 eV too narrow, and can close."], "structure": {"cell": {"a": 6.612, "b": 8.537, "c": 11.039, "beta": 107.06}, "sites": [["Cs", "2e", 0.1821, 0.25, 0.3853], ["Ag", "2e", 0.1432, 0.25, 0.7956], ["Ag", "4f", 0.2889, 0.0226, -0.0006], ["Zr", "2e", 0.6409, 0.25, 0.7871], ["Te", "2e", 0.7873, 0.25, 0.5836], ["Te", "2e", 0.9721, 0.25, 0.0151], ["Te", "4f", 0.3914, 0.5155, 0.7655]], "relaxed_in": "r²SCAN+rVV10", "starting_structure": "a calculated one from the Open Quantum Materials Database"}, "values": {"sites": {"Cs": {"Vzz_1e21_V_per_m2": -1.39, "asymmetry": 0.04, "Vzz_axis": "along a", "isotope": "133Cs", "quadrupole_coupling_size_MHz": 0.115, "highest_NQR_line_MHz": 0.025}, "Ag1": {"Vzz_1e21_V_per_m2": -3.91, "asymmetry": 0.63}, "Ag2": {"Vzz_1e21_V_per_m2": 3.83, "asymmetry": 0.63}, "Zr": {"Vzz_1e21_V_per_m2": -0.5, "asymmetry": 0.32, "isotope": "91Zr", "quadrupole_coupling_size_MHz": 2.13, "highest_NQR_line_MHz": 0.626}, "Te1": {"Vzz_1e21_V_per_m2": 19.2, "asymmetry": 0.35}, "Te2": {"Vzz_1e21_V_per_m2": -17.7, "asymmetry": 0.65}, "Te3": {"Vzz_1e21_V_per_m2": -21.0, "asymmetry": 0.26}}}, "ground_state": {"method": "r²SCAN+rVV10", "program": "dft", "energy_above_hull_meV_per_atom": 16, "magnetic_order": "none"}, "run_times": {"this_property": ["r²SCAN+rVV10 single point with electric field gradients (18 atoms, 72 k-points): 20 s on 16 vCPUs (Intel Xeon)."]}}